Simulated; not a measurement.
{"formula": "Cs3B6H12Se4Br", "space_group": "P6_3mc", "property": "elastic stiffness", "method": {"name": "r²SCAN, from the stresses under strains of about 1% with the atoms relaxed, at 0 K", "program": "dft", "known_error": "In our tests of r²SCAN on semiconductors and insulators without moments, the bulk modulus was typically 6% from the measured one (167 crystals), and the shear modulus 4%, mostly too high (57)."}, "notes": ["The constants are the independent ones, in Voigt's notation, with x along a and y in the plane of a and b.", "The first three moduli are a polycrystal's, as Hill's means of Reuss's and Voigt's bounds, and they give the sound speeds and the Debye temperature. The hydrostatic bulk modulus is a single crystal's, in the limit of zero pressure. The minimum conductivity is Cahill's estimate of what vibrations alone would carry in the same solid fully disordered, at high temperature, and isn't the crystal's.", "An elastically stable crystal can still have unstable vibrations.", "The remaining notes are on the crystal's structure and ground state.", "The gap in r²SCAN is typically 20 to 30% too narrow, by our tests."], "values": {"bulk_modulus_GPa": 12.5, "shear_modulus_GPa": 8.0, "young_modulus_GPa": 19.8, "poisson_ratio": 0.24, "elastically_stable": true, "elastic_constants_GPa": {"C11": 22.1, "C12": 6.2, "C13": 7.5, "C33": 26.7, "C44": 7.8}, "density_g_per_cm3": 3.27, "hydrostatic_bulk_modulus_GPa": 12.5, "bulk_modulus_bounds_GPa": [12.5, 12.6], "shear_modulus_bounds_GPa": [8.0, 8.0], "universal_anisotropy_index": 0.03, "bulk_over_shear_modulus": 1.57, "young_moduli_along_x_y_z_GPa": [19.2, 19.2, 22.7], "linear_compressibilities_along_x_y_z_per_TPa": [29.9, 29.9, 20.7], "longitudinal_sound_speed_km_per_s": 2.66, "transverse_sound_speed_km_per_s": 1.56, "mean_sound_speed_km_per_s": 1.73, "debye_temperature_K": 201, "minimum_lattice_thermal_conductivity_W_per_m_K": 0.49}, "structure": {"cell": {"a": 10.721, "c": 8.887}, "sites": [["Cs", "6c", 0.1558, 0.8442, 0], ["B", "6c", 0.2308, 0.7692, 0.3657], ["B", "6c", 0.4363, 0.5637, 0.6689], ["H", "6c", 0.4338, 0.5662, 0.8046], ["H", "6c", 0.4963, 0.5037, 0.6174], ["H", "12d", 0.1076, 0.4044, 0.3236], ["Se", "2b", "1/3", "2/3", 0.2765], ["Se", "6c", 0.2258, 0.7742, 0.5969], ["Br", "2a", 0, 0, 0.254]], "relaxed_in": "r²SCAN", "starting_structure": "a calculated one from the Materials Project"}, "ground_state": {"method": "r²SCAN", "program": "dft", "energy_above_hull_meV_per_atom": 0, "magnetic_order": "none"}, "run_times": {"this_property": ["r²SCAN relaxation in a fixed cell for the elastic constants, 5 runs (52 atoms, 36 k-points): from 42 s (2 steps) to 2.0 min (5 steps) on 16 vCPUs (Intel Xeon), summing to 7.0 min."]}}